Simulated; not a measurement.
{"formula": "SrSnSe2", "space_group": "R-3m", "property": "spin–orbit splittings at the band edges", "method": {"name": "r²SCAN with spin–orbit coupling", "program": "dft", "known_error": "In our tests on 11 semiconductors with no atom heavier than tellurium, r²SCAN's split-off energies were typically 5% under the measured ones (in Carrier and Wei, arXiv:cond-mat/0403409), while its gaps are usually too narrow, and its spin splittings have had only one test against measurement (Sakano et al., arXiv:1205.3005)."}, "notes": ["The bands, and so the gap, were made self-consistent with spin–orbit coupling, with no atom moved.", "The crystal has an inversion, which with time reversal keeps every level twofold, so no band's spins are split.", "Coordinates of k are in the reciprocal axes of the conventional cell.", "The remaining notes are on the crystal's structure and ground state.", "The gap in r²SCAN+rVV10 is typically 20 to 30% too narrow, by our tests."], "caution": "The crystal's structure or ground state is in some doubt; see the notes after the results.", "values": {"r²SCAN_gap_without_the_coupling_eV": 1.36, "r²SCAN_gap_with_the_coupling_eV": 1.3, "valence_top_at": "zone-boundary point k = (0, 0, 1.5)", "conduction_bottom_at": "zone-boundary point k = (0, 0, 1.5)", "valence_spin_splitting_meV": 0, "valence_spin_splitting_coefficient_α_eV_Å": 0, "conduction_spin_splitting_meV": 0, "conduction_spin_splitting_coefficient_α_eV_Å": 0}, "structure": {"cell": {"a": 4.34, "c": 21.381}, "sites": [["Sr", "3a", 0, 0, 0], ["Sn", "3b", 0, 0, 0.5], ["Se", "6c", 0, 0, 0.2482]], "relaxed_in": "r²SCAN+rVV10", "starting_structure": "a calculated one from the Alexandria database"}, "ground_state": {"method": "r²SCAN+rVV10", "program": "dft", "energy_above_hull_meV_per_atom": 75, "magnetic_order": "none"}, "notes_on_the_results": {"notes": ["Without the coupling, neither edge is a threefold level that lies clear of the other bands, so no split-off energy is given.", "The remaining notes are on the crystal's structure and ground state.", "Another structure of this formula, one from Alexandria in space group Cm, lies 57 meV per atom below the crystal."]}, "run_times": {"this_property": ["r²SCAN single point, 2 runs (4 atoms): 6 s (108 k-points) and 10 s (392 k-points) on 4 vCPUs (Intel Xeon).", "r²SCAN single point with band energies, 2 runs (4 atoms, 108 k-points): 6 s (bands at 12 k-points) and 12 s (bands at 68 k-points) on 4 vCPUs (Intel Xeon).", "r²SCAN+SOC single point with band energies (4 atoms, 108 k-points, with a search for the band edges over many further k-points): 9 s on 16 vCPUs (Intel Xeon).", "Together these used 4.7 vCPU-minutes."]}}